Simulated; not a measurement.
{"formula": "Pd3Sn2Sb", "space_group": "Cmcm", "property": "orbital make-up of the electronic states", "method": {"name": "r²SCAN, with Löwdin's projections of the states", "program": "our DFT code", "known_error": "In our tests on 61 crystals, our DFT code and VASP agreed within 0.05 eV on a centre and 1 point on a share nine times in ten, but another choice of orbitals often changes a share by 10 to 60% of itself, and typically moves a centre by 0.1 eV, or by 0.3 for an early metal's d and 0.7 for a metal's p."}, "notes": ["Our DFT code projects the states on free atoms' orbitals, made orthogonal by Löwdin's method, and our own script averages over energy, so counts and shares are approximate.", "A shell's centre is the mean energy of the middle 80% of its filled states, over all its element's atoms, and its marks are the means around their 10% and 90% points. Its count includes its share of the bonds, so a formally empty shell has one too.", "Energies are from the Fermi level, and states are counted down to −12 eV, or −17 for Sn 5s, Sn 5p, Sb 5s and Sb 5p. A shell may have gaps between its marks, so its centre is a mean and needn't be a level. Weight in a distant band can pull a mark far out, and the centre too.", "Densities of states are of both spins, and are converged to about 5%, except beside narrow peaks and in dips. Those at the Fermi level are averaged over about 0.1 eV, so beside a steep edge they take in its tail.", "The rest of the states lies in shells that aren't named, such as most elements' outer s, or in no orbital, as between the atoms. Most metals' empty p shells aren't projected on, so their neighbours' counts and shares take in part of that weight.", "These states are calculated without spin–orbit coupling, which would split Sb 5p and Sn 5p."], "structure": {"cell": {"a": 12.234, "b": 7.015, "c": 5.659}, "sites": [["Pd", "4a", 0, 0, 0], ["Pd", "8e", 0.3357, 0, 0], ["Sn", "8g", 0.1693, 0.1632, 0.25], ["Sb", "4c", 0, 0.6717, 0.25]], "relaxed_in": "r²SCAN", "starting_structure": "a calculated one from the Alexandria database"}, "values": {"filled_shells": {"Pd 4d": {"electrons_per_atom": 9.3, "centre_eV": -3.53, "lower_mark_eV": -5.2, "upper_mark_eV": -2.1}, "Sn 5s": {"electrons_per_atom": 1.5, "centre_eV": -7.44, "lower_mark_eV": -9.1, "upper_mark_eV": -2.1}, "Sn 5p": {"electrons_per_atom": 2.5, "centre_eV": -3.2, "lower_mark_eV": -6.3, "upper_mark_eV": -0.5}, "Sb 5s": {"electrons_per_atom": 1.6, "centre_eV": -9.69, "lower_mark_eV": -11.1, "upper_mark_eV": -3.5}, "Sb 5p": {"electrons_per_atom": 3.3, "centre_eV": -3.53, "lower_mark_eV": -5.9, "upper_mark_eV": -0.6}}, "states_at_the_fermi_level_per_eV_per_atom": 0.47, "mean_states_per_eV_per_atom_in_ranges_from_the_fermi_level": {"−1.5 to 0 eV": 0.45, "−0.3 to 0 eV": 0.52, "0 to 0.3 eV": 0.32, "0 to 1.5 eV": 0.35}, "shares_at_the_fermi_level_percent": {"Pd 4d": 35, "Sn 5p": 34, "Sb 5p": 17, "Sn 5s": 6, "Sb 5s": 2, "the rest": 6}, "states_at_the_fermi_level_per_eV_per_atom_of_its_element": {"Pd 4d": 0.33, "Sn 5s": 0.09, "Sn 5p": 0.47, "Sb 5s": 0.059, "Sb 5p": 0.47}}, "ground_state": {"method": "r²SCAN", "program": "our DFT code", "energy_above_hull_meV_per_atom": 4, "magnetic_order": "none"}, "notes_on_the_results": {"notes": ["Within 1.5 eV of the Fermi level the density of states, per eV and atom and averaged over about 0.1 eV, is highest (0.56) at −0.10 eV. Within 1.5 eV of the Fermi level it is lowest (0.30) at +0.20 eV."]}, "run_times": {"this_property": ["Our DFT code, r²SCAN single point with density of states (12 atoms, 252 k-points, 1,452-point k-mesh for the density of states): 56 s on 16 vCPUs (Intel Xeon)."]}}